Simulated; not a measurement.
{"formula": "ZrS2", "space_group": "P-3m1", "property": "a U for most anions' p and metals' d shells, and the gap", "method": {"name": "ACBN0, starting from the crystal as relaxed in r²SCAN+rVV10", "program": "Octopus 16.4; Quantum ESPRESSO 7.5", "run_in": "PBEsol+U by ACBN0", "as_run": ["Octopus calculated a U, less its J, for each shell below, from its own orbitals and occupations by ACBN0, self-consistently in PBEsol, without spin or spin–orbit coupling and with no atom moved."], "by_quantity": ["band gap: PBEsol with ACBN0's U's"], "in_general": "ACBN0 gives most anions' p shells and most metals' filled or filling d shells a U, from their Hartree–Fock energy, self-consistently in PBEsol without spin–orbit coupling. Its orbitals aren't orthogonalised, which can change gaps by 1 eV. A magnet starts from its ground state's order, and its orbitals' states aren't searched. On 67 crystals, four magnetic, our tests missed measured gaps by 0.5 eV on average, and by up to 2.4. Octopus calculates the U's and the bands, and Quantum ESPRESSO checks the gap with the same U's. Our own scripts read the gaps from them."}, "notes": ["Octopus calculated a U, less its J, for each shell below, from its own orbitals and occupations by ACBN0, self-consistently in PBEsol, without spin or spin–orbit coupling and with no atom moved.", "Hubbard U: Zr 4d 1.21 and S 3p 4.89 eV. No other shell gets one. A state counts towards a U by its share on that shell, so the U is smaller, often by half, where the shell's band mixes with another.", "The band edges were sought on the k-mesh, and at the ground state's own edges and nearest valleys."], "structure": {"cell": {"a": 3.674, "c": 5.86}, "sites": [["Zr", "1a", 0, 0, 0], ["S", "2d", "1/3", "2/3", 0.2462]], "relaxed_in": "r²SCAN+rVV10", "starting_structure": "a calculated one from the Materials Project"}, "values": {"band_gap_by_ACBN0_in_eV": 1.5, "mean_U_of_the_most_electronegative_anion's_p_shell_by_ACBN0_in_eV": 4.9}, "notes_on_the_results": {"notes": ["Band gap: those U's give 1.50 eV (Quantum ESPRESSO, which checks it, gives 1.52 eV). It is indirect, and the least direct one is 2.05 eV. In plain PBEsol, on the same structure, the gap is 0.78 eV."]}, "run_times": {"this_calculation": ["Octopus, PBEsol ACBN0 self-consistent DFT+U ground state with a second run without U (3 atoms, 4×4×4 k-mesh, 22×22×36 real-space grid): 2.0 min on 16 vCPUs (Intel Xeon)."]}}